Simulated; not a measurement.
{"formula": "CsCuAsO4", "space_group": "C2/m", "property": "relaxed structure and formation energy", "method": {"name": "r²SCAN+U (U = 3 eV on Cu)", "program": "dft", "known_error": "On oxides, oxysalts and halides of mono- and divalent Cu in our tests, each left out of the fit of its elements' energies, it missed measured formation enthalpies by 0.02 eV per atom on average. Its competing phases and elements may have used any of our builds. Put on one zero, their energies agreed within 0.13 meV per atom in nine of ten, but about one magnetic run in fifty ended in another state."}, "notes": ["A learned potential took the relaxation's first steps, and DFT finished it. No distortion of lower symmetry was looked for, except any that an order of spins or orbitals brings, so the crystal may be unstable against one.", "The hull is built from a list of measured and predicted phases of these elements, in the same method. Most of those were relaxed by a learned potential and then loosely by DFT, which in a few left the potential's cell as it was.", "The energies of the metals with a U, and of O₂, F₂ and Cl₂, each have a shift that is fitted to measured formation enthalpies.", "A label such as O1 counts that element's sites, in the structure's order.", "The formation energy is relative to bcc Cs, Cu's fitted energy, black As (not its usual form) and O₂'s fitted energy.", "Its gap is called direct or indirect in the zone of the magnetic cell, which is twice as large as the crystal's primitive cell and folds its bands.", "In our tests on ten oxides and oxychlorides of divalent Cu, the gap in r²SCAN with a U missed measured ones by 0.4 eV on average, and was from 1.0 too narrow to 0.4 too wide.", "r²SCAN+U can choose the wrong magnetic order, or give one to a crystal that really has none."], "caution": "Some of these results are doubtful; see the notes after them.", "values": {"formation_energy_eV_per_atom": -1.535, "energy_above_hull_meV_per_atom": 0, "band_gap_eV": 2.41, "gap_is_direct": true, "least_direct_gap_eV": 2.41, "density_g_per_cm3": 4.46, "volume_Å3_per_atom": 17.83, "magnetic_order": "antiferromagnetic", "kind_of_order_is_decided_in_this_method": true, "net_moment_μB_per_formula_unit": 0.0, "dimensions_of_bonding": 3, "is_polar": false, "nearest_neighbours_Å": {"As–O": 1.65, "Cu–O": 1.9, "Cs–O": 3.0}, "neighbours": {"Cs": "9 O at 3.00 to 3.62 Å [1 more O at 3.90 Å]", "Cu": "4 O (2 at 1.90 and 2 at 1.98 Å) [CuO₄ square]", "As": "4 O (1 at 1.65, 2 at 1.70 and 1 at 1.74 Å) [AsO₄ tetrahedron, angles 106 to 114°]", "O1": "1 As at 1.65 Å and 4 Cs (1 at 3.00, 1 at 3.06 and 2 at 3.62 Å)", "O2": "1 As at 1.74 Å and 2 Cu at 1.98 Å", "O3": "1 As at 1.70 Å, 1 Cu at 1.90 Å (As–O–Cu 124°) and 2 Cs at 3.05 and 3.39 Å"}, "shortest_distances_of_other_pairs_Å": {"Cu–Cu": 3.48, "Cs–As": 3.72}, "lowest_mixture_of_other_formulas": [{"formula": "CsAsO3", "space_group": "P2_1/c", "share_of_atoms": 0.714, "formation_energy_eV_per_atom": -1.762, "structure_is_by_analogy": true}, {"formula": "CuO", "space_group": "C2/c", "share_of_atoms": 0.286, "formation_energy_eV_per_atom": -0.813, "structure_is_from": "the Materials Project"}], "energy_above_that_mixture_meV_per_atom": -44}, "structure": {"cell": {"a": 6.961, "b": 7.192, "c": 10.387, "beta": 106.29}, "sites": [["Cs", "4i", 0.1731, 0, 0.3508], ["Cu", "4e", 0.25, 0.25, 0], ["As", "4i", 0.4101, 0, 0.8077], ["O", "4i", 0.2679, 0, 0.6508], ["O", "4i", 0.2759, 0, 0.9261], ["O", "8j", 0.0524, 0.3038, 0.8362]], "relaxed_in": "r²SCAN+U (U = 3 eV on Cu)", "before_relaxation": {"source": "a guess, made by putting other elements into another crystal's structure, and relaxing or resizing it with learned potentials", "space_group": "C2/c", "cell": {"a": 6.953, "b": 7.237, "c": 19.833, "beta": 93.69}, "sites": [["Cs", "8f", 0.0013, 0.2435, 0.4246], ["Cu", "8f", 0.2493, 0.008, 0.75], ["As", "8f", 0.008, 0.2582, 0.8454], ["O", "8f", 0.0548, 0.2588, 0.5754], ["O", "8f", 0.136, 0.062, 0.832], ["O", "8f", 0.1374, 0.4536, 0.832], ["O", "8f", 0.1882, 0.2582, 0.7148]]}}, "notes_on_the_results": {"notes": ["The crystal's relaxation began in space group C2/c with 28 atoms in the primitive cell, and ended within 0.03 Å of the higher symmetry of space group C2/m.", "Through its 4 O, Cu shares corners with 2 Cu (Cu–O–Cu 130°) and 4 As. Through its 4 O, As shares corners with 4 Cu. That count leaves out Cs.", "Another structure of this formula, one built by analogy with a form of TlCuAsO₄, in space group C2/c, is level with the crystal, and has nearly the same volume.", "Occupations of the d shells' natural orbitals, out of 1 for each spin, with U = 3 eV on Cu: Cu, majority 1.00 × 2, 0.99 × 2, 0.98 and minority 1.00 × 2, 0.99, 0.98, 0.35.", "The electrons with a U may settle in several states, and this is the lowest that a search found in this cell."]}, "run_times": {"relaxation_and_ground_state": ["The learned potential PET-MAD, first guess at the structure, which DFT may not use (28 atoms): 15 s on 4 vCPUs (Intel Xeon).", "r²SCAN+U single point, 14 runs (spin-polarised): from 6 s (28 atoms, 24 k-points) to 37 s (56 atoms, 15 k-points, light settings) on 16 vCPUs, summing to 2.6 min.", "r²SCAN+U single point, 7 runs (28 atoms, light settings): from 15 s (15 k-points) to 46 s (15 k-points, spin-polarised) on 4 vCPUs (Intel Xeon), summing to 4.2 min.", "r²SCAN+U search for the lowest filling of the orbitals, 2 runs (28 atoms, 9 k-points, spin-polarised, light settings): 64 s to 7.8 min each on 4 vCPUs (Intel Xeon).", "r²SCAN+U relaxation, 7 runs (28 atoms, spin-polarised): from 17 s (24 k-points, 8 steps) to 92 s (24 k-points, 7 steps) on 16 vCPUs, summing to 4.5 min.", "r²SCAN+U single point with band energies, 2 runs (28 atoms, 100 k-points, spin-polarised): 42 s (bands at 27 k-points) and 1.9 min (bands at 47 k-points) on 16 vCPUs.", "Together these used 3.5 vCPU-hours."]}}